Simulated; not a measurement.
{"formula": "Ta6Mo5Si", "space_group": "Immm", "property": "relaxed structure and formation energy", "method": {"name": "r²SCAN", "program": "dft", "known_error": "On alloys and other crystals with few anions or none in our tests, it missed measured formation enthalpies by 0.05 eV per atom and volumes by 1.5% on average. Its competing phases and elements may have used any of our builds. Put on one zero, their energies agreed within 0.13 meV per atom in nine of ten, but about one magnetic run in fifty ended in another state."}, "notes": ["A learned potential took the relaxation's first steps, and DFT finished it. No distortion of lower symmetry was looked for, except any that an order of spins or orbitals brings, so the crystal may be unstable against one.", "The values with spin–orbit coupling rest on a further run, with no atom moved. All the others leave it out.", "The hull is built from a list of measured and predicted phases of these elements, in the same method. Most of those were relaxed by a learned potential and then loosely by DFT, which in a few left the potential's cell as it was.", "In our tests the cohesive energies of 22 transition metals missed by 0.4 eV per atom on average, and a compound carries its elements' errors in proportion.", "The states at the Fermi level are averaged over about 0.1 eV.", "A label such as Ta1 counts that element's sites, in the structure's order.", "The formation energy is relative to bcc Ta, bcc Mo and diamond Si.", "Our list of phases has no other structure of this formula, so none was compared."], "values": {"formation_energy_eV_per_atom": -0.225, "energy_above_hull_meV_per_atom": 79, "cohesive_energy_eV_per_atom": 6.94, "band_gap_eV": 0.0, "states_at_fermi_level_per_eV_per_atom": 0.51, "unenhanced_sommerfeld_coefficient_mJ_per_K2_per_mol_of_atoms": 1.21, "density_g_per_cm3": 13.37, "volume_Å3_per_atom": 16.49, "magnetic_order": "none", "formation_energy_with_spin_orbit_eV_per_atom": -0.233, "band_gap_with_spin_orbit_eV": 0.0, "states_at_fermi_level_with_spin_orbit_per_eV_per_atom": 0.5, "dimensions_of_bonding": 3, "is_polar": false, "nearest_neighbours_Å": {"Ta–Mo": 2.73, "Ta–Si": 2.8}, "neighbours": {"Ta1": "6 Mo (2 at 2.73, 2 at 2.75 and 2 at 2.77 Å), 2 Si at 2.80 Å and 6 Ta (1 at 3.13, 4 at 3.21 and 1 at 3.30 Å)", "Ta2": "7 Mo at 2.76 to 2.84 Å, 1 Si at 2.80 Å and 6 Ta at 3.18 to 3.24 Å", "Mo1": "8 Ta (4 at 2.75 and 4 at 2.78 Å), 2 Si at 3.22 Å and 4 Mo at 3.22 Å", "Mo2": "8 Ta (2 at 2.76 and 6 at 2.77 Å) and 6 Mo (4 at 3.22 and 2 at 3.25 Å)", "Mo3": "8 Ta (2 at 2.73, 4 at 2.78 and 2 at 2.84 Å), 2 Si at 3.14 Å and 4 Mo (2 at 3.22 and 2 at 3.25 Å)", "Si": "8 Ta at 2.80 Å and 6 Mo (4 at 3.14 and 2 at 3.22 Å)"}, "lowest_mixture_of_other_formulas": [{"formula": "TaMo", "space_group": "Pm-3m", "share_of_atoms": 0.5, "formation_energy_eV_per_atom": -0.199, "structure_is_from": "OQMD"}, {"formula": "Ta2Mo3", "space_group": "I4/mmm", "share_of_atoms": 0.278, "formation_energy_eV_per_atom": -0.199, "structure_is_from": "Alexandria"}, {"formula": "Ta5Si3", "space_group": "I4/mcm", "share_of_atoms": 0.222, "formation_energy_eV_per_atom": -0.669, "structure_is_from": "the Materials Project"}], "energy_above_that_mixture_meV_per_atom": 79}, "structure": {"cell": {"a": 4.522, "b": 6.433, "c": 13.606}, "sites": [["Ta", "4g", 0, 0.2432, 0], ["Ta", "8l", 0, 0.2515, 0.3324], ["Mo", "2b", 0, 0.5, 0.5], ["Mo", "4i", 0, 0, 0.1684], ["Mo", "4j", 0.5, 0, 0.3401], ["Si", "2c", 0.5, 0.5, 0]], "relaxed_in": "r²SCAN", "before_relaxation": {"source": "a calculated one from the Alexandria database", "space_group": "Immm", "cell": {"a": 4.543, "b": 6.473, "c": 13.644}, "sites": [["Ta", "4g", 0, 0.2435, 0], ["Ta", "8l", 0, 0.2516, 0.3325], ["Mo", "2b", 0, 0.5, 0.5], ["Mo", "4i", 0, 0, 0.1685], ["Mo", "4j", 0.5, 0, 0.3395], ["Si", "2c", 0.5, 0.5, 0]]}}, "notes_on_the_results": {"notes": ["No lower state came from starting with parallel spins."]}, "run_times": {"relaxation_and_ground_state": ["The learned potential PET-MAD, first guess at the structure, which DFT may not use (12 atoms): 7 s on 4 vCPUs (AMD EPYC).", "r²SCAN single point, 4 runs (12 atoms): from 9 s (160 k-points, light settings) to 17 s (160 k-points, spin-polarised, light settings) on 4 vCPUs, summing to 58 s.", "r²SCAN single point (12 atoms, 480 k-points): 14 s on 16 vCPUs (Intel Xeon).", "r²SCAN relaxation (12 atoms, 192 k-points, 6 steps): 12 s on 16 vCPUs (Intel Xeon).", "r²SCAN single point with band energies (12 atoms, 240 k-points, bands at 193 k-points): 16 s on 16 vCPUs (Intel Xeon).", "r²SCAN single point with density of states (12 atoms, 135 k-points, 1,080-point k-mesh for the density of states): 25 s on 16 vCPUs (Intel Xeon).", "r²SCAN+SOC single point with density of states (12 atoms, 135 k-points, 1,080-point k-mesh for the density of states): 39 s on 16 vCPUs (Intel Xeon).", "Together these used 33 vCPU-minutes."]}}